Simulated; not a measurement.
{"property": "core-level binding energies and their shifts (XPS)", "surface": "hydroxylated wurtzite ZnO(0001), with 5.6 bridging OH per nm²", "species": "What this step leaves on the surface.", "step": "Surface group's replacement, on hydroxylated wurtzite ZnO(0001), with 5.6 bridging OH per nm²: tBuOH replaces a surface OH with OtBu, releasing H₂O", "equation": "OH* + tBuOH → OtBu* + H₂O", "notation": "A star marks what is bound to the surface.", "molecules": ["tBuOH, tert-butanol", "H₂O, water"], "structure_from": "r²SCAN+rVV10 in our DFT code relaxed it, after a search with a learned potential. In that functional the step's energy is -0.18 eV, where a negative one is downhill. That doesn't show that the step occurs, and the product may have lower forms.", "series": ["Core levels after a step on several surfaces: tBuOH replaces a surface OH with OtBu, releasing H₂O, changing the surface", "Core levels after a step on hydroxylated wurtzite ZnO(0001), with 5.6 bridging OH per nm²: HY replaces a surface OH with Y, releasing H₂O, changing the molecule HY"], "slab": "The slab was cut from the bulk crystal, with 4 bilayers, of which the lowest 2 are held. It has one OH for every two top Zn, at places that were sought with the learned potential PET-MAD and ranked in r²SCAN+rVV10. Its back has H on half of the O, which fills its bands. Here its cell has 54 O, 48 Zn, 20 H and 4 C in all, on 1.08 nm², which makes 0.92 of the added species per nm². The slab is undoped, so the field of the crystal's spontaneous polarisation isn't screened by carriers.", "definition": "A binding energy is the energy that takes one electron out of that atom's core shell, with the other electrons relaxed and the nuclei held, as in the main line of an X-ray photoelectron spectrum (XPS). It counts from the clean face's vacuum level, with the substrate's own lines held where they are on the clean face, as spectra are aligned in practice. A measured spectrum counts from the sample's Fermi level, and so lies several eV lower, so it's the distances between the lines here, the substrate's included, that compare with one. A shift is this line less the other, so that a positive one is a higher binding energy. Its initial-state part is the change in the depth of the shell's Kohn–Sham level without a hole, and its final-state part is the rest, which is negative where the hole is better screened. Satellites, multiplets and vibrations are left out.", "method": "Plane-wave PAW DFT in VASP 6.6.1, in r²SCAN, HSE06 and PBEsol, all on that one structure, with a cutoff of 450 eV, real-space projectors, Gaussian smearing of 0.05 eV, the Γ point, and the Coulomb kernel cut off across the vacuum. The PAW files are O, Zn, H and C. Each energy is the difference of two self-consistent total energies, with and without the hole (ΔSCF). The hole is spherical and has no spin, and the rest of the core is frozen. The runs have no spin. The electron leaves the slab. Our own classical correction turns the thin slab, with a hole in every cell, into a thick solid with one hole. It treats the hole as a charge in a layered dielectric (after Komsa and Pasquarello, Phys. Rev. Lett. 110, 095505, 2013), whose permittivity is the slab's own answer to a field in r²SCAN. With a hole the bands' fillings are held, with few or no empty bands, so VASP's warnings of too few bands and of their order are expected. The energy is minimised until a step gains under 3 meV, or for at most 16 steps (twice, if those still gain over 30), in PBEsol from the ground state's orbitals, and then in each other functional from the last one's. That aims at the state which grows out of the ground state, though where the hole pulls an empty level down, electrons can drift into it. Charges are Bader's, from critic2, and count the hole's own. They're only a rough guide to a shift, since a hole makes its atom's basin swell, and the border between two atoms of one element moves easily. So a species' gain of Bader electrons overstates what the hole draws from the slab, most of all where its atom is bonded to the surface. A bond here is a distance within about 0.4 Å of the sum of two covalent radii.", "scale": "The calculation gives only differences, so each functional is made to match one measured line of each element, which no shift depends on: O 1s at 539.9 eV in H2O gas (as given by Ozaki et al., 2016); C 1s at 290.84 eV in CH4 gas (as given by Wang and Chong, 2025); Zn 2p3/2 at 1021.8 eV from the Fermi level in zinc (as given by the X-Ray Data Booklet), with HSE06 made to match r²SCAN on ZnMe2 gas instead. ", "known_errors": "Our lab check was on OH, water and small molecules on oxides, half of them on TiO₂. r²SCAN missed 14 measured shifts between two lines of one element in one sample by 0.30 eV on average, or 11% of their mean size (HSE06 by 0.31 eV and PBEsol by 0.29 eV), and by 1.1 at most, and had the right sign in 14 of the 14 of 0.2 eV or more. It missed 4 distances between lines of unlike elements by 0.34 eV on average, or 0.16% (HSE06 by 0.26 eV and PBEsol by 0.53 eV), and by 0.5 at most. That met our own marks. The scale of Zn is set in a metallic crystal, and carries over to other materials less well. On such scales r²SCAN's binding energies of gases were off from measurements by -0.1 to +0.1 eV for Sn, -1.2 to -0.3 eV for Ti, -1.1 to -0.3 eV for Cr, +0.3 to +0.4 eV for Fe and +0.2 to +0.9 eV for Co (at most 0.3%), and no other element was tested. A distance between such a line and another element's has that error too, and shifts between like compounds should be surer. On the molecules by which we chose the PAW files, r²SCAN's shifts differed on average from those of all-electron PySCF, whose whole core relaxes, by 0.03 eV for O (2%; 8 molecules; 0.05 eV in the final-state part alone), 0.05 eV for C (1%; 10 molecules; 0.03 eV in the final-state part alone) and 0.14 eV for Zn (6%; 3 molecules; 0.29 eV in the final-state part alone). In tests on a few insulators and semiconductors, a line moved by 0.03 eV on average and 0.16 at most with the holes twice as far apart, at the same coverage (21 holes, in PBEsol); by 0.03 eV on average and 0.10 at most with a thicker slab (9 holes, in PBEsol); by 0.01 eV on average and 0.08 at most with a finer k-mesh (15 holes, in PBEsol); by 0.03 eV on average and 0.13 at most with a cutoff of 600 eV and exact projectors (9 holes, in r²SCAN). Between our thin slabs of one compound, the distance of the substrate's own lines from each other varies by up to about 0.4 eV (0.7 in SrTiO₃). No shift of a surface species from a free molecule was checked against measurements, and such a one also has the error of the face's vacuum level. The lines are for this coverage, and include the field of the species in the other cells. In three PBEsol tests outside metals, a quarter of the coverage moved a line by 0.14 to 0.37 eV, or 14 to 27% of the species' change to the vacuum level. A line also depends on its structure: bonds 0.02 Å shorter moved one molecule's Hf 4f by 0.22 eV.", "substrate": {"about": "Its own lines are of a hole on one atom near the clean slab's middle, which is only 5 Å under its outermost atoms, moved by their initial-state shifts to the mean of that element's atoms there.", "doubt": "This polar slab has a field of its own, which tilted the inner levels by about 0.14 eV a bilayer in a PBEsol test of one ending. That lowers the top's lines against the substrate's own by roughly 0.2 eV, which isn't taken out, and can be most of a shift.", "binding_energy_eV": {"Zn 2p3/2": {"r²SCAN": 1024.07, "HSE06": 1024.06, "PBEsol": 1024.09}, "O 1s": {"r²SCAN": 533.28, "HSE06": 533.11, "PBEsol": 533.52}}, "standard_deviation_of_those_atoms'_levels_in_r²SCAN_eV": {"Zn": 0.13, "O": 0.07}, "electronic_permittivity_in_the_slab's_middle_in_r²SCAN": 4.6, "change_of_the_vacuum_level_from_the_clean_face's_in_r²SCAN_eV": 0.18}, "lines": [{"line": "O 1s", "atom": "O1", "which_is": "O in C4H9O, bonded to C, and to 2 Zn of the surface", "atoms_like_it_with_itself": 1, "bond_lengths_ang": {"C": [1.42], "surface Zn": [2.08, 2.28]}, "height_over_the_clean_face's_outermost_heavy_atom_ang": 0.1, "binding_energy_eV": {"r²SCAN": 533.98, "HSE06": 533.92, "PBEsol": 534.13}, "shifts": [{"from": "the substrate's own line", "eV": {"r²SCAN": 0.7, "HSE06": 0.81, "PBEsol": 0.61}, "initial-state_part_in_r²SCAN_eV": 0.21, "final-state_part_in_r²SCAN_eV": 0.49}, {"from": "free tBuOH's O bonded to H and C", "eV": {"r²SCAN": -4.3, "HSE06": -4.35, "PBEsol": -4.21}, "initial-state_part_in_r²SCAN_eV": -1.54, "final-state_part_in_r²SCAN_eV": -2.76}], "in_r²SCAN": {"bader_charge_without_and_with_the_hole_e": [-1.2, -0.74], "species'_gain_of_bader_electrons_with_the_hole": 0.29, "correction_for_the_hole's_images_already_included_eV": 3.11}}, {"line": "C 1s", "atom": "C2", "which_is": "C in C4H9O, bonded to O and 3 C", "atoms_like_it_with_itself": 1, "bond_lengths_ang": {"O": [1.42], "C": [1.53, 1.53, 1.53]}, "height_over_the_clean_face's_outermost_heavy_atom_ang": 1.5, "binding_energy_eV": {"r²SCAN": 289.98, "HSE06": 290.08, "PBEsol": 290.02}, "shifts": [{"from": "free tBuOH's C bonded to O and 3 C", "eV": {"r²SCAN": -2.23, "HSE06": -2.2, "PBEsol": -2.29}, "initial-state_part_in_r²SCAN_eV": -0.77, "final-state_part_in_r²SCAN_eV": -1.46}], "in_r²SCAN": {"bader_charge_without_and_with_the_hole_e": [0.61, -0.52], "species'_gain_of_bader_electrons_with_the_hole": 0.18, "correction_for_the_hole's_images_already_included_eV": 3.31}}, {"line": "C 1s", "atom": "C3", "which_is": "C in C4H9O, bonded to 3 H and C", "atoms_like_it_with_itself": 3, "bond_lengths_ang": {"H": [1.09, 1.09, 1.1], "C": [1.53]}, "height_over_the_clean_face's_outermost_heavy_atom_ang": 1.7, "binding_energy_eV": {"r²SCAN": 288.43, "HSE06": 288.52, "PBEsol": 288.38}, "shifts": [{"from": "free tBuOH's C bonded to 3 H and C", "eV": {"r²SCAN": -2.05, "HSE06": -1.98, "PBEsol": -2.13}, "initial-state_part_in_r²SCAN_eV": -0.62, "final-state_part_in_r²SCAN_eV": -1.43}], "in_r²SCAN": {"bader_charge_without_and_with_the_hole_e": [0.02, -1.12], "species'_gain_of_bader_electrons_with_the_hole": 0.14, "range_of_the_like_atoms'_initial-state_shifts_from_this_one_eV": [-0.01, 0.04], "correction_for_the_hole's_images_already_included_eV": 3.31}}, {"line": "Zn 2p3/2", "atom": "Zn4", "which_is": "surface Zn bonded to 3 O, and to O of the species", "atoms_like_it_with_itself": 2, "bond_lengths_ang": {"O": [1.95, 1.95, 1.95], "species O": [2.08]}, "height_over_the_clean_face's_outermost_heavy_atom_ang": -1.3, "binding_energy_eV": {"r²SCAN": 1024.31, "HSE06": 1024.37, "PBEsol": 1024.27}, "shifts": [{"from": "the substrate's own line", "eV": {"r²SCAN": 0.24, "HSE06": 0.31, "PBEsol": 0.18}, "initial-state_part_in_r²SCAN_eV": 0.17, "final-state_part_in_r²SCAN_eV": 0.07}], "in_r²SCAN": {"bader_charge_without_and_with_the_hole_e": [1.27, 1.84], "range_of_the_like_atoms'_initial-state_shifts_from_this_one_eV": [0.0, 0.07], "correction_for_the_hole's_images_already_included_eV": 2.89}}, {"line": "Zn 2p3/2", "atom": "Zn5", "which_is": "surface Zn bonded to 4 O", "atoms_like_it_with_itself": 1, "bond_lengths_ang": {"O": [1.97, 2.04, 2.05, 2.19]}, "height_over_the_clean_face's_outermost_heavy_atom_ang": -1.1, "binding_energy_eV": {"r²SCAN": 1024.55, "HSE06": 1024.63, "PBEsol": 1024.44}, "shifts": [{"from": "the substrate's own line", "eV": {"r²SCAN": 0.47, "HSE06": 0.57, "PBEsol": 0.36}, "initial-state_part_in_r²SCAN_eV": 0.18, "final-state_part_in_r²SCAN_eV": 0.29}], "in_r²SCAN": {"bader_charge_without_and_with_the_hole_e": [1.32, 1.88], "correction_for_the_hole's_images_already_included_eV": 2.89}}], "agreement_of_the_functionals": {"shifts_whose_sign_they_agree_on": 6, "shifts_whose_sign_they_disagree_on": 0, "their_mean_span": "0.15 eV, or 9% of the shifts' mean size"}, "clean_face's_top_atoms'_binding_energies_in_r²SCAN_eV": ["O bonded to H and 3 Zn, 0.0 Å deep: 534.63", "Zn bonded to 5 O, 1.1 Å deep: 1024.53", "Zn bonded to 4 O, 1.4 Å deep: 1024.38", "O bonded to 4 Zn, 1.7 Å deep: 533.29", "O bonded to 4 Zn, 2.1 Å deep: 533.06"], "structure": {"about": "In Å, with z along the outward normal. The atoms with lines are numbered, and the rest of the species and the slab's nearest atoms follow.", "cell_ang": [[11.174, 0.0, 0.0], [-5.587, 9.677, 0.0], [0.0, 0.0, 24.0]], "atoms": ["O1 0.00 0.00 0.00", "C2 -0.23 0.18 1.39", "C3 -1.51 1.00 1.58", "Zn4 -1.50 0.00 -1.44", "Zn5 1.05 -1.64 -1.22", "C 0.98 0.88 2.00", "C -0.42 -1.17 2.09", "H 0.87 1.02 3.08", "H 1.13 1.85 1.54", "H 1.87 0.27 1.83", "H -1.45 1.94 1.04", "H -2.37 0.44 1.19", "H -1.71 1.21 2.64", "H -1.24 -1.72 1.62", "H 0.49 -1.76 2.02", "H -0.66 -1.03 3.15", "O -3.41 -0.01 -1.82", "O -0.68 1.62 -2.16", "O -0.68 -1.61 -2.17", "O 2.16 -0.03 -1.80", "O 2.18 -3.23 -1.85", "H -0.04 -3.32 0.81", "H -0.06 3.51 0.82", "O 0.10 -3.29 -0.14", "Zn 1.05 1.59 -1.24", "O 0.08 3.33 -0.12", "Zn -1.49 3.26 -1.51", "Zn -1.49 -3.25 -1.51", "Zn -3.43 -0.01 -3.82", "Zn 1.05 -4.86 -1.25", "O -1.63 -0.01 -4.66", "Zn -0.66 1.60 -4.10", "Zn -0.65 -1.62 -4.10", "Zn 2.16 -0.02 -3.83", "Zn 2.16 -3.24 -3.85", "H -5.66 0.02 0.87", "O 1.26 -1.63 -4.56", "Zn 4.09 -3.21 -1.49", "Zn -4.54 1.60 -1.22", "O -5.53 0.00 -0.08"]}, "run_times": ["the ground state of a slab in VASP, in PBEsol and then r²SCAN and then HSE06, with its answer to a field (126 atoms): 2,287 s on 16 vCPUs (AMD EPYC).", "a core hole of a slab in VASP, in PBEsol and then r²SCAN and then HSE06, 5 runs (126 atoms): 1,123 to 1,965 s each on 16 vCPUs (AMD EPYC, Intel Xeon)."]}